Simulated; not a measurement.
{"formula": "Y2AgCuO4", "space_group": "P-6m2", "property": "band gap", "method": {"name": "HSE06, without phonons or spin–orbit coupling, but for the values that name the coupling", "program": "dft", "known_error": "In our tests on 80 compounds of Cu or Ag, HSE06 missed the measured gap by 0.35 eV on average, and was usually too narrow."}, "notes": ["The remaining notes are on the crystal's structure and ground state.", "r²SCAN binds monovalent Cu in oxides too weakly against divalent Cu and the metal, by about 0.1 eV for each Cu atom in our test against measurement. So it makes Cu₂O unstable against CuO and Cu, though the real one is stable."], "structure": {"cell": {"a": 3.518, "c": 11.87}, "sites": [["Ag", "1a", 0, 0, 0], ["Y", "2h", "1/3", "2/3", 0.2607], ["Cu", "1f", "2/3", "1/3", 0.5], ["O", "2g", 0, 0, 0.1734], ["O", "2i", "2/3", "1/3", 0.3476]], "relaxed_in": "r²SCAN", "starting_structure": "a calculated one from the Open Quantum Materials Database"}, "values": {"band_gap_eV": 3.41, "gap_type": "indirect", "valence_top_at": "H", "conduction_bottom_at": "Γ", "least_direct_gap_eV": 3.85, "least_direct_gap_at": "M", "band_gap_with_spin_orbit_eV": 3.39}, "ground_state": {"method": "r²SCAN", "program": "dft", "energy_above_hull_meV_per_atom": 76, "band_gap_eV": 2.36, "magnetic_order": "none"}, "notes_on_the_results": {"notes": ["The gap with spin–orbit coupling is HSE06's, less the 0.02 eV that the coupling takes from the gap in r²SCAN on this structure."]}, "run_times": {"this_property": ["HSE06 single point with band energies (8 atoms, 98 k-points, bands at 4 k-points): 20 s on 16 vCPUs (AMD EPYC).", "r²SCAN+SOC single point with band energies (8 atoms, 98 k-points, with a search for the band edges over many further k-points): 13 s on 16 vCPUs (AMD EPYC).", "Together these used 8.8 vCPU-minutes.", "Of these, the runs added for a study of the band edges with spin–orbit coupling (methods run: r²SCAN+SOC) used 3.5 vCPU-minutes.", "A calculation may also rest on runs that weren't added for it."]}}